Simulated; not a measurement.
{"material": "amorphous Si₀.₉La₀.₁O₁.₆₇N₀.₁₉ on 4H-SiC", "family": "amorphous insulators on GaN and silicon carbide", "design": {"channel": "4H-SiC", "host": "Si", "guest": "La", "share": 0.1, "nitrogen": 0.1}, "what": "one periodic stack of amorphous Si₀.₉La₀.₁O₁.₆₇N₀.₁₉ and 4H-SiC(0001), with two interfaces", "formula": "La4C120H24N8O74Si154", "method": "Quenched from the melt with the learned potential PET-MAD, and partly relaxed in r²SCAN with the channel's inner planes held. The barriers use this stack's line-up, HSE06 edges for the channel, and dielectric-dependent PBE0 edges for the vibrating glass. The channel is two mirrored halves, whose backs are capped with hydrogen and face each other across a gap.", "check_against_measurements": {"summary": "Barriers for holes were compared with 18 photoemission values from three groups, mostly of simple oxides on GaN. A change of insulator within one group's values was 0.63 eV off, against 1.03 eV for predicting no change, but among the metal oxides alone it was hardly better than predicting no change. Barriers for electrons failed the same check (1.6 eV off, no better than no change), and oxynitrides, the interface's own dipole and the other properties are unchecked.", "properties": {"barrier for holes": {"bar": "missed, with an error in a change of 0.63 eV, where 0.5 was allowed and predicting no change gives 1.03", "least_change_taken_as_resolved": "0.65 eV"}}, "failed": {"barrier for electrons": "an error in a change of 1.63 eV, against a bar of 0.50 and 1.60 for predicting no change"}}, "known_limit": "Against 12 measured cases on GaN and SiC, ten of this method's conduction edges were within about 0.8 eV, as often high as low. MgO's was about 3 eV too low, and that of an oxide of Al and Ti 1.5 eV too high. So a change in the barrier for electrons between insulators was no better than predicting none.", "caveats": ["By our own rule, a cell is partly crystallised if its cations' strongest Bragg peak is over half a perfect crystal's. Glassy ones have 0.15 to 0.4 of it, and some lie between.", "The hybrid's gaps of these glasses can miss those of real films by about 2 eV either way. Silica's is 9.9 eV against a measured 8.9 (Afanas'ev and Stesmans, 2000), and MgO's barriers on GaN are 2.3 eV for holes and 0.1 for electrons, against a measured 1.2 and 2.8 (Supardan and colleagues, 2019)."], "against_photoemission": "This very pair wasn't compared. In the check's SiO₂ on 4H-SiC, the insulator's conduction edge over the channel's valence edge is 0.13 eV above one group's measured value, and the barrier for holes is 0.88 eV above one group's measured value. Nitrogen moves the valence edge, and this design may miss by another amount.", "quench_ps": 13.8, "partly_crystallised": false, "strongest_bragg_peak_of_the_cations": 0.287, "barriers_ev": {"electrons": 1.818, "holes": 2.549}, "r2scan_gap_at_one_k_point_ev": 1.329, "largest_force_left_ev_angstrom": 0.055, "structure_from_learned_potential": {"lattice_angstrom": [[9.228, 5.328, 0.0], [-9.228, 5.328, 0.0], [0.0, 0.0, 46.899]], "sites_fractional": [["Si", 0.9939, 0.5021, 0.5853], ["Si", 0.1601, 0.8331, 0.5877], ["Si", 0.9992, 0.006, 0.5846], ["Si", 0.1646, 0.3359, 0.5852], ["Si", 0.3307, 0.6697, 0.5836], ["Si", 0.3308, 0.1663, 0.5842], ["Si", 0.4982, 0.5037, 0.5835], ["Si", 0.6648, 0.8362, 0.583], ["Si", 0.4953, 0.0044, 0.5853], ["Si", 0.6665, 0.3373, 0.5822], ["Si", 0.8301, 0.6678, 0.5836], ["Si", 0.8354, 0.1698, 0.5863], ["C", 0.1625, 0.6675, 0.5723], ["C", 0.3287, 0.9993, 0.5713], ["C", 0.167, 0.1706, 0.5711], ["C", 0.33, 0.501, 0.5709], ["C", 0.4978, 0.8385, 0.5709], ["C", 0.4971, 0.335, 0.5711], ["C", 0.6649, 0.6689, 0.5701], ["C", 0.8316, 0.0032, 0.5712], ["C", 0.6668, 0.1677, 0.5722], ["C", 0.8324, 0.5033, 0.5693], ["C", 0.9968, 0.8368, 0.572], ["C", 0.9983, 0.3365, 0.5719], ["Si", 0.1656, 0.6668, 0.5314], ["Si", 0.332, 0.9992, 0.5311], ["Si", 0.1669, 0.1673, 0.5308], ["Si", 0.3321, 0.4996, 0.5306], ["Si", 0.4994, 0.8347, 0.5307], ["Si", 0.4992, 0.3337, 0.5305], ["Si", 0.6666, 0.667, 0.5303], ["Si", 0.833, 0.0007, 0.5308], ["Si", 0.6671, 0.1663, 0.5311], ["Si", 0.8337, 0.5008, 0.53], ["Si", 0.9998, 0.8342, 0.5313], ["Si", 0.9996, 0.334, 0.5312], ["C", 0.1667, 0.5, 0.5173], ["C", 0.3333, 0.8333, 0.5173], ["C", 0.1667, 1.0, 0.5173], ["C", 0.3333, 0.3333, 0.5173], ["C", 0.5, 0.6667, 0.5173], ["C", 0.5, 0.1667, 0.5173], ["C", 0.6667, 0.5, 0.5173], ["C", 0.8333, 0.8333, 0.5173], ["C", 0.6667, 1.0, 0.5173], ["C", 0.8333, 0.3333, 0.5173], ["C", 0.0, 0.6667, 0.5173], ["C", 0.0, 0.1667, 0.5173], ["Si", 0.1667, 0.5, 0.477], ["Si", 0.3333, 0.8333, 0.477], ["Si", 0.1667, 1.0, 0.477], ["Si", 0.3333, 0.3333, 0.477], ["Si", 0.5, 0.6667, 0.477], ["Si", 0.5, 0.1667, 0.477], ["Si", 0.6667, 0.5, 0.477], ["Si", 0.8333, 0.8333, 0.477], ["Si", 0.6667, 1.0, 0.477], ["Si", 0.8333, 0.3333, 0.477], ["Si", 0.0, 0.6667, 0.477], ["Si", 0.0, 0.1667, 0.477], ["C", 0.1667, 0.6667, 0.4635], ["C", 0.3333, 0.0, 0.4635], ["C", 0.1667, 0.1667, 0.4635], ["C", 0.3333, 0.5, 0.4635], ["C", 0.5, 0.8333, 0.4635], ["C", 0.5, 0.3333, 0.4635], ["C", 0.6667, 0.6667, 0.4635], ["C", 0.8333, 0.0, 0.4635], ["C", 0.6667, 0.1667, 0.4635], ["C", 0.8333, 0.5, 0.4635], ["C", 0.0, 0.8333, 0.4635], ["C", 0.0, 0.3333, 0.4635], ["Si", 0.1667, 0.6667, 0.4233], ["Si", 0.3333, 0.0, 0.4233], ["Si", 0.1667, 0.1667, 0.4233], ["Si", 0.3333, 0.5, 0.4233], ["Si", 0.5, 0.8333, 0.4233], ["Si", 0.5, 0.3333, 0.4233], ["Si", 0.6667, 0.6667, 0.4233], ["Si", 0.8333, 0.0, 0.4233], ["Si", 0.6667, 0.1667, 0.4233], ["Si", 0.8333, 0.5, 0.4233], ["Si", 0.0, 0.8333, 0.4233], ["Si", 0.0, 0.3333, 0.4233], ["C", 1.0, 0.5, 0.41], ["C", 0.1667, 0.8333, 0.41], ["C", 0.0, 0.0, 0.41], ["C", 0.1667, 0.3333, 0.41], ["C", 0.3333, 0.6667, 0.41], ["C", 0.3333, 0.1667, 0.41], ["C", 0.5, 0.5, 0.41], ["C", 0.6667, 0.8333, 0.41], ["C", 0.5, 1.0, 0.41], ["C", 0.6667, 0.3333, 0.41], ["C", 0.8333, 0.6667, 0.41], ["C", 0.8333, 0.1667, 0.41], ["Si", 1.0, 0.5, 0.3696], ["Si", 0.1667, 0.8333, 0.3696], ["Si", 0.0, 0.0, 0.3696], ["Si", 0.1667, 0.3333, 0.3696], ["Si", 0.3333, 0.6667, 0.3696], ["Si", 0.3333, 0.1667, 0.3696], ["Si", 0.5, 0.5, 0.3696], ["Si", 0.6667, 0.8333, 0.3696], ["Si", 0.5, 1.0, 0.3696], ["Si", 0.6667, 0.3333, 0.3696], ["Si", 0.8333, 0.6667, 0.3696], ["Si", 0.8333, 0.1667, 0.3696], ["C", 0.1667, 0.6667, 0.3561], ["C", 0.3333, 0.0, 0.3561], ["C", 0.1667, 0.1667, 0.3561], ["C", 0.3333, 0.5, 0.3561], ["C", 0.5, 0.8333, 0.3561], ["C", 0.5, 0.3333, 0.3561], ["C", 0.6667, 0.6667, 0.3561], ["C", 0.8333, 0.0, 0.3561], ["C", 0.6667, 0.1667, 0.3561], ["C", 0.8333, 0.5, 0.3561], ["C", 0.0, 0.8333, 0.3561], ["C", 0.0, 0.3333, 0.3561], ["H", 0.1667, 0.6667, 0.3333], ["H", 0.3333, 0.0, 0.3333], ["H", 0.1667, 0.1667, 0.3333], ["H", 0.3333, 0.5, 0.3333], ["H", 0.5, 0.8333, 0.3333], ["H", 0.5, 0.3333, 0.3333], ["H", 0.6667, 0.6667, 0.3333], ["H", 0.8333, 0.0, 0.3333], ["H", 0.6667, 0.1667, 0.3333], ["H", 0.8333, 0.5, 0.3333], ["H", 0.0, 0.8333, 0.3333], ["H", 0.0, 0.3333, 0.3333], ["Si", 0.0047, 0.5003, 0.9994], ["Si", 0.1628, 0.8382, 0.9992], ["Si", 0.9988, 0.0018, 0.003], ["Si", 0.1738, 0.3333, 0.0006], ["Si", 0.336, 0.6677, 0.0009], ["Si", 0.3339, 0.162, 0.9984], ["Si", 0.5014, 0.4995, 0.0002], ["Si", 0.6651, 0.8329, 0.0011], ["Si", 0.4968, 0.9946, 0.9979], ["Si", 0.6681, 0.333, 0.0067], ["Si", 0.8389, 0.672, 0.9984], ["Si", 0.8445, 0.1656, 0.9979], ["C", 0.1678, 0.6701, 0.0125], ["C", 0.3342, 0.9991, 0.0127], ["C", 0.1705, 0.167, 0.0141], ["C", 0.3363, 0.501, 0.0141], ["C", 0.5005, 0.8337, 0.0147], ["C", 0.5006, 0.3321, 0.0138], ["C", 0.6693, 0.6659, 0.0122], ["C", 0.8303, 0.9992, 0.0147], ["C", 0.6708, 0.1655, 0.0106], ["C", 0.836, 0.5021, 0.0124], ["C", 0.9985, 0.8335, 0.0145], ["C", 0.0049, 0.3336, 0.0128], ["Si", 0.1673, 0.6678, 0.0532], ["Si", 0.3329, 0.9993, 0.0531], ["Si", 0.1677, 0.1668, 0.0539], ["Si", 0.3337, 0.5004, 0.054], ["Si", 0.4996, 0.8335, 0.054], ["Si", 0.4993, 0.3329, 0.0543], ["Si", 0.6674, 0.6669, 0.0533], ["Si", 0.8325, 0.0002, 0.0542], ["Si", 0.6673, 0.1654, 0.0534], ["Si", 0.8343, 0.5013, 0.0539], ["Si", 0.9997, 0.8331, 0.0541], ["Si", 0.0012, 0.333, 0.0533], ["C", 0.1667, 0.5, 0.067], ["C", 0.3333, 0.8333, 0.067], ["C", 0.1667, 1.0, 0.067], ["C", 0.3333, 0.3333, 0.067], ["C", 0.5, 0.6667, 0.067], ["C", 0.5, 0.1667, 0.067], ["C", 0.6667, 0.5, 0.067], ["C", 0.8333, 0.8333, 0.067], ["C", 0.6667, 1.0, 0.067], ["C", 0.8333, 0.3333, 0.067], ["C", 0.0, 0.6667, 0.067], ["C", 0.0, 0.1667, 0.067], ["Si", 0.1667, 0.5, 0.1074], ["Si", 0.3333, 0.8333, 0.1074], ["Si", 0.1667, 1.0, 0.1074], ["Si", 0.3333, 0.3333, 0.1074], ["Si", 0.5, 0.6667, 0.1074], ["Si", 0.5, 0.1667, 0.1074], ["Si", 0.6667, 0.5, 0.1074], ["Si", 0.8333, 0.8333, 0.1074], ["Si", 0.6667, 1.0, 0.1074], ["Si", 0.8333, 0.3333, 0.1074], ["Si", 0.0, 0.6667, 0.1074], ["Si", 0.0, 0.1667, 0.1074], ["C", 0.1667, 0.6667, 0.1208], ["C", 0.3333, 0.0, 0.1208], ["C", 0.1667, 0.1667, 0.1208], ["C", 0.3333, 0.5, 0.1208], ["C", 0.5, 0.8333, 0.1208], ["C", 0.5, 0.3333, 0.1208], ["C", 0.6667, 0.6667, 0.1208], ["C", 0.8333, 0.0, 0.1208], ["C", 0.6667, 0.1667, 0.1208], ["C", 0.8333, 0.5, 0.1208], ["C", 0.0, 0.8333, 0.1208], ["C", 0.0, 0.3333, 0.1208], ["Si", 0.1667, 0.6667, 0.1611], ["Si", 0.3333, 0.0, 0.1611], ["Si", 0.1667, 0.1667, 0.1611], ["Si", 0.3333, 0.5, 0.1611], ["Si", 0.5, 0.8333, 0.1611], ["Si", 0.5, 0.3333, 0.1611], ["Si", 0.6667, 0.6667, 0.1611], ["Si", 0.8333, 0.0, 0.1611], ["Si", 0.6667, 0.1667, 0.1611], ["Si", 0.8333, 0.5, 0.1611], ["Si", 0.0, 0.8333, 0.1611], ["Si", 0.0, 0.3333, 0.1611], ["C", 1.0, 0.5, 0.1744], ["C", 0.1667, 0.8333, 0.1744], ["C", 0.0, 0.0, 0.1744], ["C", 0.1667, 0.3333, 0.1744], ["C", 0.3333, 0.6667, 0.1744], ["C", 0.3333, 0.1667, 0.1744], ["C", 0.5, 0.5, 0.1744], ["C", 0.6667, 0.8333, 0.1744], ["C", 0.5, 1.0, 0.1744], ["C", 0.6667, 0.3333, 0.1744], ["C", 0.8333, 0.6667, 0.1744], ["C", 0.8333, 0.1667, 0.1744], ["Si", 1.0, 0.5, 0.2147], ["Si", 0.1667, 0.8333, 0.2147], ["Si", 0.0, 0.0, 0.2147], ["Si", 0.1667, 0.3333, 0.2147], ["Si", 0.3333, 0.6667, 0.2147], ["Si", 0.3333, 0.1667, 0.2147], ["Si", 0.5, 0.5, 0.2147], ["Si", 0.6667, 0.8333, 0.2147], ["Si", 0.5, 1.0, 0.2147], ["Si", 0.6667, 0.3333, 0.2147], ["Si", 0.8333, 0.6667, 0.2147], ["Si", 0.8333, 0.1667, 0.2147], ["C", 0.1667, 0.6667, 0.2282], ["C", 0.3333, 0.0, 0.2282], ["C", 0.1667, 0.1667, 0.2282], ["C", 0.3333, 0.5, 0.2282], ["C", 0.5, 0.8333, 0.2282], ["C", 0.5, 0.3333, 0.2282], ["C", 0.6667, 0.6667, 0.2282], ["C", 0.8333, 0.0, 0.2282], ["C", 0.6667, 0.1667, 0.2282], ["C", 0.8333, 0.5, 0.2282], ["C", 0.0, 0.8333, 0.2282], ["C", 0.0, 0.3333, 0.2282], ["H", 0.1667, 0.6667, 0.251], ["H", 0.3333, 0.0, 0.251], ["H", 0.1667, 0.1667, 0.251], ["H", 0.3333, 0.5, 0.251], ["H", 0.5, 0.8333, 0.251], ["H", 0.5, 0.3333, 0.251], ["H", 0.6667, 0.6667, 0.251], ["H", 0.8333, 0.0, 0.251], ["H", 0.6667, 0.1667, 0.251], ["H", 0.8333, 0.5, 0.251], ["H", 0.0, 0.8333, 0.251], ["H", 0.0, 0.3333, 0.251], ["O", 0.1847, 0.8236, 0.8405], ["Si", 0.114, 0.8498, 0.6546], ["Si", 0.6722, 0.8785, 0.8105], ["Si", 0.7894, 0.42, 0.8319], ["Si", 0.8133, 0.4961, 0.6312], ["O", 0.4908, 0.0257, 0.6207], ["O", 0.4568, 0.5465, 0.8288], ["O", 0.816, 0.3039, 0.9147], ["O", 0.9457, 0.1764, 0.824], ["O", 0.227, 0.5908, 0.8304], ["O", 0.1478, 0.3214, 0.6206], ["Si", 0.91, 0.2993, 0.7386], ["O", 0.8753, 0.1601, 0.9639], ["O", 0.7839, 0.2938, 0.8116], ["Si", 0.4434, 0.5515, 0.6856], ["La", 0.3142, 0.9613, 0.9241], ["Si", 0.8826, 0.0713, 0.8521], ["O", 0.7694, 0.478, 0.6647], ["O", 0.7094, 0.0295, 0.7932], ["Si", 0.8478, 0.1919, 0.7992], ["O", 0.5801, 0.1139, 0.7442], ["O", 0.0701, 0.7375, 0.9185], ["O", 0.8093, 0.1598, 0.718], ["N", 0.3418, 0.1739, 0.9626], ["N", 0.2793, 0.8778, 0.7226], ["Si", 0.9696, 0.9866, 0.687], ["O", 0.0454, 0.3822, 0.7172], ["O", 0.3578, 0.675, 0.966], ["O", 0.7209, 0.7752, 0.798], ["O", 0.2579, 0.1543, 0.7613], ["O", 0.0327, 0.1616, 0.9193], ["Si", 0.4025, 0.6611, 0.834], ["O", 0.6108, 0.8938, 0.7328], ["Si", 0.6789, 0.7906, 0.72], ["N", 0.0752, 0.9721, 0.7145], ["N", 0.3574, 0.0272, 0.7961], ["O", 0.6146, 0.3966, 0.9101], ["O", 0.4886, 0.7923, 0.8106], ["O", 0.9602, 0.4967, 0.6203], ["O", 0.7536, 0.0104, 0.9227], ["Si", 0.9884, 0.7871, 0.9404], ["O", 0.4495, 0.7376, 0.8646], ["Si", 0.4205, 0.1027, 0.6396], ["Si", 0.4266, 0.667, 0.8961], ["Si", 0.3457, 0.3247, 0.9522], ["O", 0.1942, 0.2587, 0.7202], ["O", 0.6699, 0.4688, 0.8228], ["O", 0.6472, 0.8278, 0.966], ["O", 0.535, 0.027, 0.6931], ["Si", 0.009, 0.1772, 0.6351], ["O", 0.8584, 0.6823, 0.9636], ["O", 0.2616, 0.5502, 0.9005], ["O", 0.0035, 0.0391, 0.6187], ["Si", 0.129, 0.6659, 0.8254], ["O", 0.0492, 0.9085, 0.8019], ["O", 0.6465, 0.8184, 0.6179], ["O", 0.6771, 0.3534, 0.6167], ["Si", 0.5007, 0.676, 0.6294], ["O", 0.5288, 0.2248, 0.6616], ["O", 0.543, 0.3039, 0.7679], ["O", 0.5069, 0.4465, 0.6784], ["O", 0.7336, 0.9288, 0.8427], ["Si", 0.3736, 0.0087, 0.6989], ["Si", 0.4981, 0.4202, 0.8314], ["La", 0.8689, 0.7044, 0.7772], ["Si", 0.6381, 0.2917, 0.7426], ["O", 0.0071, 0.4998, 0.9656], ["O", 0.8341, 0.1563, 0.8741], ["O", 0.3028, 0.9867, 0.6652], ["O", 0.7622, 0.7507, 0.742], ["O", 0.2151, 0.0638, 0.8985], ["O", 0.0777, 0.746, 0.6827], ["O", 0.8623, 0.1744, 0.6217], ["Si", 0.0546, 0.0355, 0.9001], ["O", 0.3548, 0.673, 0.6182], ["O", 0.6369, 0.353, 0.7117], ["O", 0.4702, 0.3709, 0.8647], ["O", 0.7937, 0.8973, 0.6951], ["O", 0.4848, 0.4744, 0.9657], ["O", 0.3683, 0.151, 0.711], ["Si", 0.746, 0.1283, 0.9035], ["O", 0.1645, 0.7385, 0.793], ["O", 0.9548, 0.5571, 0.8287], ["N", 0.4879, 0.9697, 0.9623], ["N", 0.938, 0.8998, 0.923], ["Si", 0.1277, 0.3177, 0.6964], ["O", 0.8126, 0.3715, 0.7489], ["Si", 0.501, 0.8249, 0.9528], ["O", 0.5215, 0.6435, 0.714], ["Si", 0.6406, 0.0459, 0.7193], ["O", 0.8192, 0.642, 0.6185], ["O", 0.1381, 0.8561, 0.9651], ["O", 0.5004, 0.6826, 0.6631], ["Si", 0.2213, 0.1275, 0.7275], ["O", 0.5355, 0.5995, 0.8981], ["Si", 0.6091, 0.3764, 0.6787], ["Si", 0.4907, 0.4308, 0.8973], ["O", 0.5918, 0.131, 0.8966], ["O", 0.2036, 0.34, 0.9653], ["O", 0.4989, 0.5288, 0.6183], ["Si", 0.9048, 0.0353, 0.9416], ["O", 0.3516, 0.3488, 0.918], ["O", 0.9963, 0.0383, 0.8677], ["O", 0.0026, 0.9095, 0.6609], ["O", 0.3907, 0.2909, 0.8107], ["La", 0.076, 0.4183, 0.929], ["Si", 0.386, 0.1898, 0.784], ["Si", 0.6887, 0.3138, 0.8959], ["O", 0.7549, 0.3764, 0.865], ["La", 0.392, 0.8655, 0.7655], ["O", 0.0008, 0.7003, 0.7394], ["Si", 0.0973, 0.8108, 0.7157], ["Si", 0.1922, 0.9059, 0.8089], ["N", 0.0267, 0.1696, 0.6729], ["O", 0.4749, 0.8015, 0.9184], ["O", 0.9841, 0.006, 0.9693], ["O", 0.9418, 0.2526, 0.77], ["O", 0.3401, 0.1645, 0.6196], ["O", 0.2674, 0.4614, 0.6837], ["N", 0.1522, 0.8285, 0.6226]]}, "structure_after_r2scan": {"lattice_angstrom": [[9.228, 5.328, 0.0], [-9.228, 5.328, 0.0], [0.0, 0.0, 46.899]], "sites_fractional": [["Si", 0.9949, 0.5001, 0.5848], ["Si", 0.1624, 0.8319, 0.5868], ["Si", 0.9996, 0.0038, 0.5842], ["Si", 0.1653, 0.3341, 0.5848], ["Si", 0.3314, 0.6682, 0.5835], ["Si", 0.3322, 0.1653, 0.584], ["Si", 0.4988, 0.5026, 0.5833], ["Si", 0.6653, 0.8347, 0.583], ["Si", 0.4966, 0.0028, 0.5846], ["Si", 0.6668, 0.3359, 0.582], ["Si", 0.8309, 0.6661, 0.5836], ["Si", 0.8362, 0.1683, 0.5861], ["C", 0.1635, 0.6657, 0.572], ["C", 0.3302, 0.9988, 0.5709], ["C", 0.1679, 0.1688, 0.571], ["C", 0.3303, 0.4995, 0.5707], ["C", 0.4984, 0.8371, 0.5708], ["C", 0.4978, 0.3342, 0.571], ["C", 0.6662, 0.668, 0.5701], ["C", 0.8318, 0.0015, 0.5711], ["C", 0.6678, 0.1669, 0.572], ["C", 0.833, 0.5018, 0.5692], ["C", 0.9975, 0.8352, 0.5719], ["C", 0.9991, 0.335, 0.5716], ["Si", 0.1659, 0.6663, 0.5312], ["Si", 0.3323, 0.9991, 0.531], ["Si", 0.1673, 0.167, 0.5308], ["Si", 0.332, 0.4992, 0.5306], ["Si", 0.4995, 0.8345, 0.5306], ["Si", 0.4992, 0.3336, 0.5305], ["Si", 0.667, 0.6669, 0.5303], ["Si", 0.8329, 0.0002, 0.5308], ["Si", 0.6675, 0.1662, 0.531], ["Si", 0.8338, 0.5006, 0.53], ["Si", 0.9996, 0.8338, 0.5312], ["Si", 0.9998, 0.3338, 0.5311], ["C", 0.1667, 0.5, 0.5173], ["C", 0.3333, 0.8333, 0.5173], ["C", 0.1667, 1.0, 0.5173], ["C", 0.3333, 0.3333, 0.5173], ["C", 0.5, 0.6667, 0.5173], ["C", 0.5, 0.1667, 0.5173], ["C", 0.6667, 0.5, 0.5173], ["C", 0.8333, 0.8333, 0.5173], ["C", 0.6667, 1.0, 0.5173], ["C", 0.8333, 0.3333, 0.5173], ["C", 0.0, 0.6667, 0.5173], ["C", 0.0, 0.1667, 0.5173], ["Si", 0.1667, 0.5, 0.477], ["Si", 0.3333, 0.8333, 0.477], ["Si", 0.1667, 1.0, 0.477], ["Si", 0.3333, 0.3333, 0.477], ["Si", 0.5, 0.6667, 0.477], ["Si", 0.5, 0.1667, 0.477], ["Si", 0.6667, 0.5, 0.477], ["Si", 0.8333, 0.8333, 0.477], ["Si", 0.6667, 1.0, 0.477], ["Si", 0.8333, 0.3333, 0.477], ["Si", 0.0, 0.6667, 0.477], ["Si", 0.0, 0.1667, 0.477], ["C", 0.1667, 0.6667, 0.4635], ["C", 0.3333, 0.0, 0.4635], ["C", 0.1667, 0.1667, 0.4635], ["C", 0.3333, 0.5, 0.4635], ["C", 0.5, 0.8333, 0.4635], ["C", 0.5, 0.3333, 0.4635], ["C", 0.6667, 0.6667, 0.4635], ["C", 0.8333, 0.0, 0.4635], ["C", 0.6667, 0.1667, 0.4635], ["C", 0.8333, 0.5, 0.4635], ["C", 0.0, 0.8333, 0.4635], ["C", 0.0, 0.3333, 0.4635], ["Si", 0.1667, 0.6667, 0.4233], ["Si", 0.3333, 0.0, 0.4233], ["Si", 0.1667, 0.1667, 0.4233], ["Si", 0.3333, 0.5, 0.4233], ["Si", 0.5, 0.8333, 0.4233], ["Si", 0.5, 0.3333, 0.4233], ["Si", 0.6667, 0.6667, 0.4233], ["Si", 0.8333, 0.0, 0.4233], ["Si", 0.6667, 0.1667, 0.4233], ["Si", 0.8333, 0.5, 0.4233], ["Si", 0.0, 0.8333, 0.4233], ["Si", 0.0, 0.3333, 0.4233], ["C", 1.0, 0.5, 0.41], ["C", 0.1667, 0.8333, 0.41], ["C", 0.0, 0.0, 0.41], ["C", 0.1667, 0.3333, 0.41], ["C", 0.3333, 0.6667, 0.41], ["C", 0.3333, 0.1667, 0.41], ["C", 0.5, 0.5, 0.41], ["C", 0.6667, 0.8333, 0.41], ["C", 0.5, 1.0, 0.41], ["C", 0.6667, 0.3333, 0.41], ["C", 0.8333, 0.6667, 0.41], ["C", 0.8333, 0.1667, 0.41], ["Si", 1.0, 0.5, 0.3696], ["Si", 0.1667, 0.8333, 0.3696], ["Si", 0.0, 0.0, 0.3696], ["Si", 0.1667, 0.3333, 0.3696], ["Si", 0.3333, 0.6667, 0.3696], ["Si", 0.3333, 0.1667, 0.3696], ["Si", 0.5, 0.5, 0.3696], ["Si", 0.6667, 0.8333, 0.3696], ["Si", 0.5, 1.0, 0.3696], ["Si", 0.6667, 0.3333, 0.3696], ["Si", 0.8333, 0.6667, 0.3696], ["Si", 0.8333, 0.1667, 0.3696], ["C", 0.1667, 0.6667, 0.3561], ["C", 0.3333, 0.0, 0.3561], ["C", 0.1667, 0.1667, 0.3561], ["C", 0.3333, 0.5, 0.3561], ["C", 0.5, 0.8333, 0.3561], ["C", 0.5, 0.3333, 0.3561], ["C", 0.6667, 0.6667, 0.3561], ["C", 0.8333, 0.0, 0.3561], ["C", 0.6667, 0.1667, 0.3561], ["C", 0.8333, 0.5, 0.3561], ["C", 0.0, 0.8333, 0.3561], ["C", 0.0, 0.3333, 0.3561], ["H", 0.1667, 0.6667, 0.3333], ["H", 0.3333, 0.0, 0.3333], ["H", 0.1667, 0.1667, 0.3333], ["H", 0.3333, 0.5, 0.3333], ["H", 0.5, 0.8333, 0.3333], ["H", 0.5, 0.3333, 0.3333], ["H", 0.6667, 0.6667, 0.3333], ["H", 0.8333, 0.0, 0.3333], ["H", 0.6667, 0.1667, 0.3333], ["H", 0.8333, 0.5, 0.3333], ["H", 0.0, 0.8333, 0.3333], ["H", 0.0, 0.3333, 0.3333], ["Si", 0.0035, 0.4984, 0.999], ["Si", 0.1623, 0.8365, 0.9995], ["Si", 0.9985, 0.0003, 0.0028], ["Si", 0.174, 0.3316, 0.0003], ["Si", 0.3355, 0.6657, 0.0007], ["Si", 0.3343, 0.1605, 0.9986], ["Si", 0.5018, 0.4984, 0.0003], ["Si", 0.6648, 0.8309, 0.0011], ["Si", 0.4961, 0.9922, 0.9976], ["Si", 0.6676, 0.3319, 0.0062], ["Si", 0.8385, 0.6704, 0.9986], ["Si", 0.8439, 0.1641, 0.9977], ["C", 0.1673, 0.6684, 0.0122], ["C", 0.3341, 0.9974, 0.0128], ["C", 0.1699, 0.1654, 0.014], ["C", 0.336, 0.4996, 0.0139], ["C", 0.5001, 0.8317, 0.0145], ["C", 0.5006, 0.331, 0.014], ["C", 0.6692, 0.6648, 0.0123], ["C", 0.8301, 0.9976, 0.0145], ["C", 0.6701, 0.164, 0.0102], ["C", 0.8356, 0.5007, 0.0124], ["C", 0.9983, 0.8326, 0.0146], ["C", 0.0049, 0.3323, 0.0125], ["Si", 0.1673, 0.6674, 0.053], ["Si", 0.333, 0.999, 0.0531], ["Si", 0.1675, 0.1664, 0.0538], ["Si", 0.3337, 0.5002, 0.0538], ["Si", 0.4994, 0.8331, 0.0539], ["Si", 0.4994, 0.3327, 0.0543], ["Si", 0.6673, 0.6666, 0.0533], ["Si", 0.8324, 0.9999, 0.054], ["Si", 0.6672, 0.1654, 0.0533], ["Si", 0.834, 0.5009, 0.0539], ["Si", 0.9995, 0.8331, 0.054], ["Si", 0.0014, 0.3327, 0.0531], ["C", 0.1667, 0.5, 0.067], ["C", 0.3333, 0.8333, 0.067], ["C", 0.1667, 1.0, 0.067], ["C", 0.3333, 0.3333, 0.067], ["C", 0.5, 0.6667, 0.067], ["C", 0.5, 0.1667, 0.067], ["C", 0.6667, 0.5, 0.067], ["C", 0.8333, 0.8333, 0.067], ["C", 0.6667, 1.0, 0.067], ["C", 0.8333, 0.3333, 0.067], ["C", 0.0, 0.6667, 0.067], ["C", 0.0, 0.1667, 0.067], ["Si", 0.1667, 0.5, 0.1074], ["Si", 0.3333, 0.8333, 0.1074], ["Si", 0.1667, 1.0, 0.1074], ["Si", 0.3333, 0.3333, 0.1074], ["Si", 0.5, 0.6667, 0.1074], ["Si", 0.5, 0.1667, 0.1074], ["Si", 0.6667, 0.5, 0.1074], ["Si", 0.8333, 0.8333, 0.1074], ["Si", 0.6667, 1.0, 0.1074], ["Si", 0.8333, 0.3333, 0.1074], ["Si", 0.0, 0.6667, 0.1074], ["Si", 0.0, 0.1667, 0.1074], ["C", 0.1667, 0.6667, 0.1208], ["C", 0.3333, 0.0, 0.1208], ["C", 0.1667, 0.1667, 0.1208], ["C", 0.3333, 0.5, 0.1208], ["C", 0.5, 0.8333, 0.1208], ["C", 0.5, 0.3333, 0.1208], ["C", 0.6667, 0.6667, 0.1208], ["C", 0.8333, 0.0, 0.1208], ["C", 0.6667, 0.1667, 0.1208], ["C", 0.8333, 0.5, 0.1208], ["C", 0.0, 0.8333, 0.1208], ["C", 0.0, 0.3333, 0.1208], ["Si", 0.1667, 0.6667, 0.1611], ["Si", 0.3333, 0.0, 0.1611], ["Si", 0.1667, 0.1667, 0.1611], ["Si", 0.3333, 0.5, 0.1611], ["Si", 0.5, 0.8333, 0.1611], ["Si", 0.5, 0.3333, 0.1611], ["Si", 0.6667, 0.6667, 0.1611], ["Si", 0.8333, 0.0, 0.1611], ["Si", 0.6667, 0.1667, 0.1611], ["Si", 0.8333, 0.5, 0.1611], ["Si", 0.0, 0.8333, 0.1611], ["Si", 0.0, 0.3333, 0.1611], ["C", 1.0, 0.5, 0.1744], ["C", 0.1667, 0.8333, 0.1744], ["C", 0.0, 0.0, 0.1744], ["C", 0.1667, 0.3333, 0.1744], ["C", 0.3333, 0.6667, 0.1744], ["C", 0.3333, 0.1667, 0.1744], ["C", 0.5, 0.5, 0.1744], ["C", 0.6667, 0.8333, 0.1744], ["C", 0.5, 1.0, 0.1744], ["C", 0.6667, 0.3333, 0.1744], ["C", 0.8333, 0.6667, 0.1744], ["C", 0.8333, 0.1667, 0.1744], ["Si", 1.0, 0.5, 0.2147], ["Si", 0.1667, 0.8333, 0.2147], ["Si", 0.0, 0.0, 0.2147], ["Si", 0.1667, 0.3333, 0.2147], ["Si", 0.3333, 0.6667, 0.2147], ["Si", 0.3333, 0.1667, 0.2147], ["Si", 0.5, 0.5, 0.2147], ["Si", 0.6667, 0.8333, 0.2147], ["Si", 0.5, 1.0, 0.2147], ["Si", 0.6667, 0.3333, 0.2147], ["Si", 0.8333, 0.6667, 0.2147], ["Si", 0.8333, 0.1667, 0.2147], ["C", 0.1667, 0.6667, 0.2282], ["C", 0.3333, 0.0, 0.2282], ["C", 0.1667, 0.1667, 0.2282], ["C", 0.3333, 0.5, 0.2282], ["C", 0.5, 0.8333, 0.2282], ["C", 0.5, 0.3333, 0.2282], ["C", 0.6667, 0.6667, 0.2282], ["C", 0.8333, 0.0, 0.2282], ["C", 0.6667, 0.1667, 0.2282], ["C", 0.8333, 0.5, 0.2282], ["C", 0.0, 0.8333, 0.2282], ["C", 0.0, 0.3333, 0.2282], ["H", 0.1667, 0.6667, 0.251], ["H", 0.3333, 0.0, 0.251], ["H", 0.1667, 0.1667, 0.251], ["H", 0.3333, 0.5, 0.251], ["H", 0.5, 0.8333, 0.251], ["H", 0.5, 0.3333, 0.251], ["H", 0.6667, 0.6667, 0.251], ["H", 0.8333, 0.0, 0.251], ["H", 0.6667, 0.1667, 0.251], ["H", 0.8333, 0.5, 0.251], ["H", 0.0, 0.8333, 0.251], ["H", 0.0, 0.3333, 0.251], ["O", 0.1829, 0.8046, 0.8389], ["Si", 0.1206, 0.844, 0.6536], ["Si", 0.6691, 0.855, 0.8069], ["Si", 0.7871, 0.4025, 0.8299], ["Si", 0.816, 0.4927, 0.6309], ["O", 0.4935, 0.0222, 0.62], ["O", 0.4569, 0.532, 0.828], ["O", 0.8245, 0.292, 0.9108], ["O", 0.9391, 0.1592, 0.8233], ["O", 0.2274, 0.5737, 0.8298], ["O", 0.1487, 0.318, 0.6202], ["Si", 0.9118, 0.2888, 0.7378], ["O", 0.8761, 0.1579, 0.9636], ["O", 0.7771, 0.2751, 0.8095], ["Si", 0.4495, 0.5434, 0.685], ["La", 0.3128, 0.9633, 0.925], ["Si", 0.874, 0.0461, 0.8501], ["O", 0.7751, 0.4713, 0.6646], ["O", 0.7075, 0.0104, 0.7915], ["Si", 0.8432, 0.1737, 0.798], ["O", 0.5828, 0.1002, 0.7429], ["O", 0.0708, 0.7357, 0.919], ["O", 0.8127, 0.1524, 0.7165], ["N", 0.3445, 0.1724, 0.9627], ["N", 0.2843, 0.8677, 0.721], ["Si", 0.9756, 0.9796, 0.6858], ["O", 0.0498, 0.3742, 0.7171], ["O", 0.3569, 0.6709, 0.9656], ["O", 0.701, 0.7465, 0.791], ["O", 0.2588, 0.1409, 0.7609], ["O", 0.0297, 0.1583, 0.9183], ["Si", 0.4034, 0.6473, 0.8334], ["O", 0.6176, 0.8834, 0.731], ["Si", 0.6888, 0.7837, 0.718], ["N", 0.0807, 0.9615, 0.7131], ["N", 0.3564, 0.0086, 0.7944], ["O", 0.629, 0.3976, 0.9087], ["O", 0.4867, 0.7762, 0.8097], ["O", 0.9616, 0.4923, 0.6198], ["O", 0.7522, 0.003, 0.923], ["Si", 0.9884, 0.7849, 0.9409], ["O", 0.4516, 0.7275, 0.8637], ["Si", 0.4235, 0.0983, 0.6389], ["Si", 0.4307, 0.6602, 0.8956], ["Si", 0.3502, 0.3238, 0.9521], ["O", 0.1939, 0.2457, 0.72], ["O", 0.6696, 0.4542, 0.8214], ["O", 0.6458, 0.8238, 0.966], ["O", 0.539, 0.0165, 0.6918], ["Si", 0.0101, 0.1738, 0.6346], ["O", 0.8577, 0.6809, 0.9638], ["O", 0.2658, 0.5422, 0.9002], ["O", 0.0037, 0.0352, 0.6184], ["Si", 0.1284, 0.647, 0.824], ["O", 0.0485, 0.8871, 0.8002], ["O", 0.6459, 0.8165, 0.6178], ["O", 0.678, 0.3517, 0.6166], ["Si", 0.5011, 0.6736, 0.6295], ["O", 0.5331, 0.2161, 0.6615], ["O", 0.5425, 0.2873, 0.7672], ["O", 0.5136, 0.44, 0.6769], ["O", 0.7444, 0.8944, 0.8382], ["Si", 0.3794, 0.0018, 0.6979], ["Si", 0.499, 0.4061, 0.8308], ["La", 0.8702, 0.689, 0.7748], ["Si", 0.6385, 0.2772, 0.7419], ["O", 0.0027, 0.4951, 0.9651], ["O", 0.7976, 0.1105, 0.8708], ["O", 0.3069, 0.9818, 0.6645], ["O", 0.7832, 0.7485, 0.738], ["O", 0.2144, 0.0622, 0.8978], ["O", 0.0831, 0.7372, 0.6811], ["O", 0.8638, 0.1717, 0.6214], ["Si", 0.0529, 0.031, 0.8998], ["O", 0.3555, 0.6705, 0.6181], ["O", 0.6384, 0.3425, 0.7113], ["O", 0.4749, 0.3625, 0.8645], ["O", 0.7985, 0.892, 0.6926], ["O", 0.4871, 0.4735, 0.9657], ["O", 0.372, 0.1412, 0.7109], ["Si", 0.7393, 0.1115, 0.902], ["O", 0.1662, 0.7194, 0.7916], ["O", 0.9538, 0.537, 0.8265], ["N", 0.4862, 0.9642, 0.962], ["N", 0.9392, 0.8976, 0.9231], ["Si", 0.1317, 0.309, 0.6963], ["O", 0.8135, 0.3602, 0.7481], ["Si", 0.5004, 0.8201, 0.9524], ["O", 0.5324, 0.6332, 0.7134], ["Si", 0.645, 0.035, 0.7179], ["O", 0.8215, 0.6386, 0.6185], ["O", 0.1374, 0.8554, 0.9653], ["O", 0.5013, 0.6763, 0.6632], ["Si", 0.2233, 0.1156, 0.7271], ["O", 0.5416, 0.5949, 0.8973], ["Si", 0.6147, 0.3686, 0.6782], ["Si", 0.4998, 0.4271, 0.8968], ["O", 0.5881, 0.1236, 0.8973], ["O", 0.206, 0.3372, 0.9647], ["O", 0.4995, 0.5274, 0.618], ["Si", 0.905, 0.0335, 0.9415], ["O", 0.3623, 0.3445, 0.9178], ["O", 0.9942, 0.0306, 0.8674], ["O", 0.0085, 0.9027, 0.6597], ["O", 0.3918, 0.2727, 0.8107], ["La", 0.0794, 0.4168, 0.9292], ["Si", 0.3865, 0.1734, 0.7836], ["Si", 0.6926, 0.3048, 0.8945], ["O", 0.7517, 0.3563, 0.8628], ["La", 0.3901, 0.8461, 0.7632], ["O", 0.0083, 0.6868, 0.7379], ["Si", 0.1019, 0.7998, 0.7142], ["Si", 0.1925, 0.8869, 0.8074], ["N", 0.0316, 0.1635, 0.6722], ["O", 0.4787, 0.7949, 0.9179], ["O", 0.9841, 0.0037, 0.969], ["O", 0.9397, 0.2369, 0.769], ["O", 0.3439, 0.1623, 0.6194], ["O", 0.2738, 0.4522, 0.6843], ["N", 0.1592, 0.8259, 0.6216]]}, "definitions": "The barrier for holes is the channel's valence edge less the insulator's, and that for electrons is the insulator's conduction edge less the channel's. By our own rule, the glass's valence edge passes over one filled level for every 20 anions, which in oxides usually puts it 0.2 to 0.7 eV under the highest, and with nitrogen can put it further. Its conduction edge passes over up to as many empty levels that are spread over fewer than ten atoms.", "run_times": ["r²SCAN and HSE06 on the channel's crystal (8 atoms): 8 s on 16 vCPUs (Intel Xeon).", "melt, quench and vibrations of the glass with PET-MAD, 6 runs (114 atoms): 1,972 to 2,677 s each on 4 vCPUs (AMD EPYC).", "r²SCAN relaxation of the glass in the DFT code, 6 runs (114 atoms): 191 to 504 s each on 16 vCPUs (Intel Xeon).", "levels of the glass in the DFT code, once with HSE06 and twice with dielectric-dependent PBE0, 6 runs (114 atoms): 348 to 663 s each on 16 vCPUs (Intel Xeon).", "melt and quench of the insulator on the channel with PET-MAD, 10 runs (288 atoms): 1,220 to 2,070 s each on 16 vCPUs (AMD EPYC).", "r²SCAN relaxation of the stack in the DFT code, 10 runs (384 atoms): 210 to 698 s each on 16 vCPUs (Intel Xeon)."]}